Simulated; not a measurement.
{"formula": "Sr2AgAu6Si", "space_group": "C2/m", "property": "Bader charges", "method": {"name": "r²SCAN, with Bader's analysis of the density", "program": "our DFT code", "known_error": "In our tests on over 100 crystals, our DFT code's and VASP's mean charges of an element differed by 0.01 e in the median, and by about 0.3 e at most, in perchlorates, where our DFT code's match a calculation with all the electrons."}, "notes": ["Sites are numbered by element in the order of the structure's list, and are given only where an element's atoms differ by 0.05 e or more.", "A Bader charge is not an oxidation state: in a salt it's usually smaller, and in an alloy it also counts how the atoms share the space.", "Our own script averages the atoms' charges, and gives any maximum of the density on a bond between two like atoms of a non-metal or metalloid to those atoms.", "Electrons between the atoms, as in an electride, count as an atom's unless the density has a maximum there.", "The values leave out spin–orbit coupling."], "values": {"mean_charges_e": {"Sr": 1.5, "Ag": -0.06, "Au": -0.65, "Si": 0.98}, "charges_of_unlike_sites_e": {"Au1": -0.59, "Au2": -0.68}, "mean_basin_volumes_Å3": {"Sr": 20.1, "Ag": 21.1, "Au": 26.4, "Si": 12.6}}, "structure": {"cell": {"a": 12.174, "b": 5.642, "c": 8.743, "beta": 129.25}, "sites": [["Sr", "4i", 0.2694, 0, 0.8142], ["Ag", "2a", 0, 0, 0], ["Au", "4i", 0.2512, 0, 0.382], ["Au", "8j", 0.006, 0.2472, 0.275], ["Si", "2d", 0, 0.5, 0.5]], "relaxed_in": "r²SCAN", "starting_structure": "a calculated one from the Alexandria database"}, "ground_state": {"method": "r²SCAN", "program": "our DFT code", "energy_above_hull_meV_per_atom": 103, "magnetic_order": "none"}, "run_times": {"this_property": ["Our DFT code, r²SCAN single point with Bader charges (10 atoms, 384 k-points): 19 s on 16 vCPUs (Intel Xeon)."]}}